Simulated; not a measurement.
{"formula": "BaCaTiO4", "space_group": "P2_1/m", "property": "effective masses", "method": {"name": "r²SCAN without spin–orbit coupling or phonons, as the bare bands' conductivity masses, averaged over each edge's carriers at 300 K", "program": "The DFT code and BoltzTraP2 26.3.1", "known_error": "We have no test on bands as narrow as its holes', whose masses depend strongly on the functional, and whose real carriers often hop as small polarons, while in our tests the electrons' masses of 12 semiconductors were 8% off HSE06's."}, "notes": ["A carrier's mass is the harmonic mean over directions.", "The distance to the next band is the least at one k-point, among the states within 0.1 eV of the edge.", "Values are capped at 50 mₑ. A heavier mass is only rough, and the interpolation's noise can make it far too light.", "Coordinates of k are in the reciprocal axes of the conventional cell.", "The remaining notes are on the crystal's structure and ground state.", "In a wide-gap oxide of Ti, V, Nb, Ta, Mo or W, the gap in r²SCAN is typically 0 to 15% below the measured edge of absorption, by our tests."], "caution": "Some of these results are doubtful; see the notes after them.", "structure": {"cell": {"a": 5.854, "b": 5.942, "c": 7.116, "beta": 108.02}, "sites": [["Ba", "2e", 0.2229, 0.25, 0.4374], ["Ca", "2e", 0.3132, 0.25, 0.9643], ["Ti", "2e", 0.7648, 0.25, 0.831], ["O", "2e", 0.9528, 0.25, 0.6696], ["O", "2e", 0.9672, 0.25, 0.0759], ["O", "4f", 0.4497, 0.5173, 0.2122]], "relaxed_in": "r²SCAN", "starting_structure": "a calculated one from the Alexandria database"}, "values": {"electron_mass_mₑ": 0.71, "electron_masses_by_direction_mₑ": {"along b": 0.54, "along c": 0.78, "normal to the bc plane": 0.92}, "electron_density_of_states_mass_mₑ": 0.72, "effective_density_of_conduction_states_at_300_K_per_cm3": 1.5e+19, "conduction_bottom_at": "Γ", "distance_to_the_next_conduction_band_eV": 0.22, "hole_mass_mₑ": 3.7, "hole_masses_by_direction_mₑ": {"along b": 1.4, "along a": 15, "normal to the ab plane": "over 50"}, "hole_density_of_states_mass_mₑ": 7.6, "effective_density_of_valence_states_at_300_K_per_cm3": 5.2e+20, "valence_top_at": "zone-boundary point k = (0.5, 0, 0)", "distance_to_the_next_valence_band_eV": 0.18}, "ground_state": {"method": "r²SCAN", "program": "dft", "energy_above_hull_meV_per_atom": 98, "magnetic_order": "none"}, "notes_on_the_results": {"notes": ["Holes, whose edge lies at the zone-boundary point k = (0.5, 0, 0): 1.35 mₑ along b, 15.1 along a and 180 normal to the ab plane, with a harmonic mean of 3.68. Their density-of-states mass, with all bands and valleys, is 7.56 mₑ. At the edge's own wavevector, the next band lies 0.21 eV lower. Among the states within 0.1 eV of the edge, that vertical distance falls to about 0.18 eV.", "HSE06 puts the valence top near k = (0.47, 0, −0.19), so the holes' masses may differ from these."]}, "run_times": {"this_property": ["r²SCAN single point with band energies, 5 runs (14 atoms, 40 k-points): from 9 s (bands at 252 k-points) to 14 s (bands at 320 k-points) on 16 vCPUs (AMD EPYC), summing to 61 s.", "r²SCAN single point with band energies (14 atoms, 40 k-points, bands at 1 k-point): 10 s on 4 vCPUs (AMD EPYC).", "BoltzTraP2, band interpolation and Boltzmann transport (14 atoms, 8 bands, 564 irreducible k-points): 8 s on 4 vCPUs (AMD EPYC).", "Together these used 17 vCPU-minutes."]}}